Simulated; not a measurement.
{"step": "Ir(MeCp)(chd)* + H* → Ir(chd)* + MeCpH*", "covered_by": "H*, 10 in the cell, or 5.5 a nm²", "abbreviations": {"MeCpH": "1-methylcyclopentadiene, C6H8", "MeCp": "methylcyclopentadienyl, C6H7", "chd": "1,3-cyclohexadiene, C6H8"}, "face": "Ir(211)", "about": "Part of a network of reactions for the thermal atomic layer deposition of Ir on itself. The slab was cut from the crystal at rev-vdW-DF2's lattice (a = 3.859 Å), and is 8.5 Å thick, with its lowest 50% of atoms held. It has (111) terraces three atoms wide, between (100) steps. In rev-vdW-DF2's tests of this slab with Cl, CO and an adatom, a finer k-mesh than the energies' moved an energy of adsorption by up to 0.008 eV (0.4%), a wider cell (where the site was the same) by 0.009 eV (0.5%), and more held layers by 0.02 eV (1.2%), where the percentages are of those energies' mean size.", "method": "Plane-wave PAW DFT in our DFT code. rev-vdW-DF2 made the structures and vibrations, from starts that learned potentials proposed, and r²SCAN+rVV10, optB88-vdW and RPBE are single points on those structures. optB88-vdW is close kin to rev-vdW-DF2, so their agreement shows little. RPBE has no dispersion, so it binds large fragments too weakly, to the slab and to each other. A star marks what is adsorbed. Energies are electronic, with no zero-point energy unless they say so. PET-MAD ran with D3 dispersion. The slab is Ir120, with its lowest 60 atoms held, in a cell of 1.82 nm² by 27.5 Å, with a dipole correction. Its k-mesh is 2×2 shifted for structures and 2×2 shifted for energies, which are extrapolated from a Gaussian smearing of 0.2 eV. Each energy had a search for lower electronic states. rev-vdW-DF2's also tested for a magnet, and the other methods have spin only where it found one. In a bond or a structure the slab's atoms are marked (s) and the layer's (l), and z is from the slab's highest atom under the layer alone. Atoms count as bonded within 1.22 times the sum of their covalent radii plus 0.1 Å, and hollows of different stacking aren't told apart. Wavenumbers are with the slab held still, so by the reduced mass the stretch of a bond to one of its atoms is too low, by up to about half where that atom is much the lighter. The layer is held still too, so the stretch of a heavy atom's bond to one of its light atoms can be several times too low. The layer's copies are spectators, and whatever the equation names is added to them. Every structure has that same count, which stay whole on the slab but are arranged anew, and its energy is taken against the layer alone, as its own search arranged it, which needn't be the lowest way. What is added can squeeze the spectators into the rest of a small cell, which can cost more than on a wide face at this coverage. Only a metal atom that is added, bare or in a complex, may bond to spectators, and not if one of its ligands is their like. Any other bond to one counts as another species, and so as another step. Whether such a layer would form, or last at a process's temperature, isn't tested here. Each reactant and product is at its lowest found, in a cell of its own with the whole layer. But Ir(MeCp)(chd)* was sought by landing the free molecule, so a lower form may lie behind a barrier. A path may pass through such a form, and the values still count from the given one.", "the_layer_alone_in_rev-vdW-DF2": {"copies_by_their_bonds": {"H to 2 Ir": 10}}, "search": "The learned potential PET-MAD began 64 scans, tried tops in 128 further arrangements of the spectators, and refined the lowest. DFT tried 2 of its lowest paths, and a lower one may exist. Moves between sites, of the spectators too, are taken to be faster than the step.", "known_errors": ["Against 15 barriers of small molecules on Ru, Rh, Ir and NiAl, derived from measurements (three are those of functionals that match molecular beams, one of them RPBE), the mean absolute error was 0.41 eV (46% of the mean size) in rev-vdW-DF2, 0.50 (55%) in r²SCAN+rVV10, 0.35 (39%) in optB88-vdW and 0.16 (18%) in RPBE. On average rev-vdW-DF2 put the 7 from the gas 0.56 eV (77%) too low, the 5 splittings on the surface 0.29 eV (31%) too low and the 3 recombinations 0.28 eV (22%) too high. In rev-vdW-DF2, 29 differences between them of over 0.2 eV (0.87 on average) were 58% off, and 86% had the right sign. So rev-vdW-DF2 missed our pass mark (0.2 eV and 25%, with differences under 50% off and 85% right in sign). RPBE met it. Trends between faces are barely tested. No measured case had a halogen, a precursor or a large ligand, or was on Mo or a silicide.", "In all 26 whole reactions that were checked against tabulated enthalpies (of metal halides, carbonyls and RuO₄), all four methods put the way from the gaseous precursor to the film too far uphill, by a mean 1.6 to 1.9 eV a molecule (47% to 57% of the mean size). Their spread doesn't show this error, and how it's shared among the steps is unknown.", "That check is of clean faces. Among spectators only two values were checked, water's binding among O on Ru and CO's barrier to burning among O on Rh (with 0.44 of a layer, against the measured 0.5), and the mean absolute error was 0.18 eV (20% of the mean size) in rev-vdW-DF2, 0.33 (37%) in r²SCAN+rVV10, 0.18 (21%) in optB88-vdW and 0.27 (30%) in RPBE. These are too few for a pass.", "A lower arrangement may exist. A fragment that is no step's reactant has seldom had such a start.", "Of 161 random states and tops on covered faces, a search twice as long from another seed found one lower by over 0.1 eV for 29 (18%), by 1.12 eV at most, and only a higher one for 25. It found one for 1 of the 2 that had none.", "In 14 random cases with no spin in the narrower cells, VASP's r²SCAN+rVV10 gave the saddles' heights over their two ends within 0.008 eV of this program's on average (1.0% of their mean size), and 0.04 eV at worst."], "outcome": "The top is a saddle that was converged on DFT's forces, with a negative curvature along its mode. DFT relaxations from its two sides gave the structures before and after it. Those could stop at 0.05 eV/Å, so either may be a shelf and no true minimum.", "top_above_the_reactants_eV": {"covered": {"rev-vdW-DF2": 0.64, "r²SCAN+rVV10": 0.67, "optB88-vdW": 0.64, "RPBE": 0.57, "range": "0.10 eV, 16% of their mean size (0.03 eV without RPBE)"}, "clean": {"r²SCAN+rVV10": 2.27, "optB88-vdW": 2.22, "RPBE": 2.47}}, "rates": {"about": "By transition-state theory, at kT/h over the highest in free energy of the top and the two sides, with no tunnelling, diffusion or count of equivalent paths. Where two fragments meet, a constant is per site, and is to be multiplied by both coverages. The adsorbate's atoms vibrate harmonically on a rigid slab, with imaginary modes and those under 50 cm⁻¹ raised to that, which understates the entropy of what is loosely bound. They leave out the layer's own vibrations and the entropy of its arrangements. The products apart have no energy here, so no rise to them is counted.", "°C": [200, 300, 400], "forward": {"rev-vdW-DF2_zero_point_change_to_the_top_eV": -0.02, "rev-vdW-DF2_prefactor_over_the_top_at_300_°C_per_s": "1.4e+13", "log10_rate_constant_per_s": {"rev-vdW-DF2": [6.4, 7.7, 8.5], "r²SCAN+rVV10": [6.2, 7.5, 8.4], "optB88-vdW": [6.5, 7.7, 8.6], "RPBE": [7.2, 8.3, 9.1], "range": [1.0, 0.8, 0.7], "range_without_RPBE": [0.3, 0.2, 0.2]}}}, "in_rev-vdW-DF2": {"apart": {"Ir(MeCp)(chd)*": "Ir to 5 Ir; C to 1 Ir (×6)", "H*": "H to 2 Ir"}, "along_the_path": {"before": {"eV_against_the_top_on_the_structures_mesh": -0.69, "parting_Ir1–C7_Å": 2.23, "forming_C7–H29_Å": 2.54, "bonded": "Ir to 5 Ir; C to 1 Ir (×7)"}, "top": {"eV_against_the_top_on_the_structures_mesh": 0.0, "parting_Ir1–C7_Å": 2.46, "forming_C7–H29_Å": 1.51, "bonded": "Ir to 5 Ir; C to 1 Ir (×7)"}, "after": {"eV_against_the_top_on_the_structures_mesh": -1.04, "parting_Ir1–C7_Å": 3.52, "forming_C7–H29_Å": 1.11, "bonded": "Ir to 5 Ir; C to 1 Ir (×7)"}}, "at_the_top": {"bonds_to_the_slab_Å": {"Ir1–Ir(s)": [2.61, 2.62, 2.76, 2.77, 3.02], "C6–Ir(s)": [2.22], "C9–Ir(s)": [2.19], "C11–Ir(s)": [2.19], "C13–Ir(s)": [2.17], "C15–Ir(s)": [2.21], "C17–Ir(s)": [2.28], "C27–Ir(s)": [2.17]}, "own_bonds_Å": {"C2–C6": 1.51, "Ir1–C7": 2.46, "C6–C7": 1.53, "C7–C9": 1.53, "C9–C11": 1.45, "C6–C13": 1.44, "C11–C13": 1.47, "C15–C17": 1.43, "Ir1–C19": 2.13, "C17–C19": 1.47, "C19–C21": 1.54, "C21–C24": 1.54, "C15–C27": 1.47, "C24–C27": 1.53, "Ir1–H29": 1.64}, "bader_charge_e": -0.07, "bader_charges_e": {"Ir1": 0.15, "C2": 0.03, "C6": -0.06, "C7": -0.07, "C9": -0.08, "C11": -0.08, "C13": -0.08, "C15": -0.08, "C17": -0.09, "C19": -0.1, "C21": 0.03, "C24": 0.05, "C27": -0.07}, "work_function_eV": {"the_layer_alone": 5.71, "with_it": 4.44}, "wavenumbers_cm-1": "818i 71 88 106 125 133 146 158 168 180 207 212 250 275 320 338 379 404 406 411 440 454 529 539 580 586 604 682 708 730 793 802 811 834 857 863 889 894 908 916 924 952 954 976 983 1003 1032 1044 1051 1077 1090 1128 1132 1171 1184 1188 1205 1277 1280 1290 1306 1306 1317 1356 1361 1373 1400 1412 1419 1421 1424 2000 2873 2896 2896 2908 2946 2959 2968 2971 2974 2987 3032 3053 3078 3088 3099", "to_the_nearest_spectators_Å": ["H22–H(l) 2.05", "C27–H(l) 2.44", "C11–H(l) 2.56"]}}, "notes": ["Some of the clean face's values are from a cell of another width."], "doubts": ["Some of these results are doubtful; see the notes after them."], "notes_on_the_results": {"doubts": ["Ir(MeCp)(chd)* has a ring that lies on the surface, and holds its Ir by only one carbon, so it's well on the way to splitting.", "Ir(MeCp)(chd)* on the clean face has a ring that lies on the slab, and holds its Ir by only one carbon, so it's well on the way to splitting.", "In rev-vdW-DF2 1 of 4 starts of Ir(MeCp)(chd)* on the clean face didn't stay as they were. The lowest of those became Ir(chd)* + (MeCp)*, 0.50 eV above the given state, which may be short-lived.", "On the clean face, past the top the new bond has formed, but the products are still joined. DFT didn't follow the rest of the way, so the barrier may be too low."]}, "run_times": ["a search for a fragment's layers with the learned potential PET-MAD (163 atoms): 3,599 s on 16 vCPUs (AMD EPYC).", "anneals by molecular dynamics, and relaxations with a learned potential, and not DFT (130 atoms): 64 s on one shared H100.", "relaxations with a learned potential, and not DFT (130 atoms): 1 s on one shared H100.", "rev-vdW-DF2 relaxation of a slab in our DFT code, 4 runs (130 atoms): 131 to 173 s each on 16 vCPUs (AMD EPYC).", "rev-vdW-DF2 single point on a slab in our DFT code, with a search for lower electronic states, 4 runs (130 to 159 atoms): 123 to 670 s each on 16 vCPUs (AMD EPYC, Intel Xeon).", "a search for a fragment's poses with the learned potential PET-MAD (148 atoms): 3,500 s on 16 vCPUs (Intel Xeon).", "a search for a step's saddles with the learned potential PET-MAD, 2 runs (149 to 159 atoms): 6,873 to 9,817 s each on 16 vCPUs (AMD EPYC).", "a search for a fragment's poses among spectators with the learned potential PET-MAD (158 atoms): 1,722 s on 16 vCPUs (AMD EPYC).", "rev-vdW-DF2 search for a saddle and its ends in our DFT code, with the learned potential PET-MAD choosing the steps (159 atoms): 3,234 s on 16 vCPUs (AMD EPYC).", "r²SCAN+rVV10 single point on a slab in our DFT code, with a search for lower electronic states, 2 runs (130 to 159 atoms): 235 to 278 s each on 16 vCPUs (AMD EPYC).", "optB88-vdW single point on a slab in our DFT code, with a search for lower electronic states, 2 runs (130 to 159 atoms): 80 to 102 s each on 16 vCPUs (AMD EPYC).", "RPBE single point on a slab in our DFT code, with a search for lower electronic states, 2 runs (130 to 159 atoms): 65 to 98 s each on 16 vCPUs (AMD EPYC).", "rev-vdW-DF2 force constants of an adsorbate by finite differences in our DFT code, 5 runs (159 atoms): 1,590 to 3,477 s each on 16 vCPUs (AMD EPYC, Intel Xeon)."]}